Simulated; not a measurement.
{"formula": "Sc2TiCo2", "space_group": "C2/c", "property": "Bader charges", "method": {"name": "r²SCAN, with Bader's analysis of the density", "program": "our DFT code", "known_error": "In our tests on over 100 crystals, our DFT code's and VASP's mean charges of an element differed by 0.01 e in the median, and by about 0.3 e at most, in perchlorates, where our DFT code's match a calculation with all the electrons."}, "notes": ["A Bader charge is not an oxidation state: in a salt it's usually smaller, and in an alloy it also counts how the atoms share the space.", "Our own script averages the atoms' charges, and gives any maximum of the density on a bond between two like atoms of a non-metal or metalloid to those atoms.", "Electrons between the atoms, as in an electride, count as an atom's unless the density has a maximum there.", "The remaining notes are on the crystal's structure and ground state.", "r²SCAN puts the magnetic metals Cr, Fe and Co too low in energy beside many of their compounds, so one that has been made can seem unstable, most of all where that element is among its competing phases."], "caution": "The crystal's structure or ground state is in some doubt; see the notes after the results.", "values": {"mean_charges_e": {"Sc": 1.46, "Ti": 0.76, "Co": -1.84}, "mean_basin_volumes_Å3": {"Sc": 11.9, "Ti": 14.2, "Co": 22.2}}, "structure": {"cell": {"a": 9.123, "b": 5.215, "c": 7.107, "beta": 102.73}, "sites": [["Sc", "8f", 0.1468, 0.136, 0.1458], ["Ti", "4e", 0, 0.6106, 0.25], ["Co", "8f", 0.1407, 0.3519, 0.4995]], "relaxed_in": "r²SCAN", "starting_structure": "a calculated one from the Alexandria database"}, "ground_state": {"method": "r²SCAN", "program": "our DFT code", "energy_above_hull_meV_per_atom": 120, "magnetic_order": "antiferromagnetic", "kind_of_order_is_decided_in_this_method": false}, "notes_on_the_results": {"notes": ["The remaining notes are on the crystal's structure and ground state.", "The magnetic order is undecided, since the lowest states are too close to rank with confidence. DFT often gives a metal weak moments that the real one lacks, so this one's may not be real."]}, "run_times": {"this_property": ["Our DFT code, r²SCAN single point with Bader charges (10 atoms, 576 k-points, spin-polarised): 2.9 min on 16 vCPUs (AMD EPYC)."]}}